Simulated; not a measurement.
{"formula": "Na2CuSb2", "space_group": "C2/m", "property": "electric field gradients and quadrupole couplings", "method": {"name": "r²SCAN+rVV10", "program": "dft", "known_error": "In our tests on 74 crystals, 83 quadrupole couplings of various elements lay typically 10% from the measured ones, and within 25% four times in five, though small ones can be far off."}, "notes": ["The gradients are for atoms at rest. Vzz is the tensor's principal value of largest size. A coupling is the size of eQVzz/h, for the isotope's tabulated quadrupole moment Q (Stone, IAEA, INDC(NDS)-0833, 2021). A site's number counts its element's sites in the structure's order.", "Spin–orbit coupling is left out, which can move the gradients at and beside Sb. In our tests it moved some heavy elements' by next to nothing, and Bi's in Bi₂Se₃ by over half."], "values": {"sites": {"Na1": {"Vzz_1e21_V_per_m2": 0.41, "asymmetry": 0.47, "isotope": "23Na", "quadrupole_coupling_size_MHz": 1.02, "highest_NQR_line_MHz": 0.53}, "Na2": {"Vzz_1e21_V_per_m2": 0.28, "asymmetry": 0.71, "isotope": "23Na", "quadrupole_coupling_size_MHz": 0.705, "highest_NQR_line_MHz": 0.381}, "Cu": {"Vzz_1e21_V_per_m2": 1.62, "asymmetry": 0.78, "Vzz_axis": "towards a neighbouring Sb", "isotope": "63Cu", "quadrupole_coupling_size_MHz": 8.64, "highest_NQR_line_MHz": 4.74}, "Sb1": {"Vzz_1e21_V_per_m2": 22.6, "asymmetry": 0.19, "isotope": "121Sb", "quadrupole_coupling_size_MHz": 296, "highest_NQR_line_MHz": 88.2}, "Sb2": {"Vzz_1e21_V_per_m2": 25.1, "asymmetry": 0.28, "isotope": "121Sb", "quadrupole_coupling_size_MHz": 330, "highest_NQR_line_MHz": 97.5}}}, "structure": {"cell": {"a": 11.2, "b": 4.549, "c": 10.847, "beta": 119.47}, "sites": [["Na", "4i", 0.0057, 0, 0.1757], ["Na", "4i", 0.1886, 0, 0.6028], ["Cu", "4i", 0.2789, 0, 0.1414], ["Sb", "4i", 0.3531, 0, 0.9387], ["Sb", "4i", 0.4886, 0, 0.6239]], "relaxed_in": "r²SCAN+rVV10", "starting_structure": "a calculated one from the Alexandria database"}, "ground_state": {"method": "r²SCAN+rVV10", "program": "dft", "energy_above_hull_meV_per_atom": 31, "magnetic_order": "none"}, "notes_on_the_results": {"notes": ["By Löwdin's projections, Cu's d orbitals hold 9.78 electrons, and dxy + dx²−y² − (dxz + dyz)/2 − dz² is −0.01, with z along the axis of Vzz. These counts move charge from anions to cations, so they compare only between sites with like neighbours, and to about 0.03 electron. A positive imbalance makes Vzz more positive, but uneven p orbitals, which aren't counted, often outweigh it.", "At Na1, Na2, Sb1 and Sb2, a coarser mesh of k-points may change the gradient by up to a quarter, or by 0.04 × 10²¹ V/m² where it is small."]}, "run_times": {"this_property": ["r²SCAN+rVV10 single point with electric field gradients, 2 runs (10 atoms): 36 s (882 k-points) and 66 s (1,920 k-points) on 16 vCPUs (Intel Xeon).", "r²SCAN+rVV10 single point (10 atoms, 432 k-points): 28 s on 16 vCPUs (Intel Xeon).", "Together these used 35 vCPU-minutes."]}}